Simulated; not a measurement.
{"formula": "V5Fe4Zn", "space_group": "P4/mmm", "property": "relaxed structure and formation energy", "method": {"name": "r²SCAN", "program": "dft", "known_error": "On magnetic metals in our tests, it missed measured formation enthalpies by 0.08 eV per atom and volumes by 2% on average. Its competing phases and elements may have used any of our builds. Put on one zero, their energies agreed within 0.13 meV per atom in nine of ten, but about one magnetic run in fifty ended in another state."}, "notes": ["A learned potential took the relaxation's first steps, and DFT finished it. No distortion of lower symmetry was looked for, except any that an order of spins or orbitals brings, so the crystal may be unstable against one.", "The hull is built from a list of measured and predicted phases of these elements, in the same method. Most of those were relaxed by a learned potential and then loosely by DFT, which in a few left the potential's cell as it was.", "In our tests the cohesive energies of 22 transition metals missed by 0.4 eV per atom on average, and a compound carries its elements' errors in proportion.", "The states at the Fermi level are averaged over about 0.1 eV.", "A label such as V1 counts that element's sites, in the structure's order.", "The formation energy is relative to bcc V, ferromagnetic bcc Fe and hcp Zn.", "Our list of phases has no other structure of this formula, so none was compared.", "r²SCAN puts the magnetic metals Cr, Fe and Co too low in energy beside many of their compounds, so one that has been made can seem unstable, most of all where that element is among its competing phases. In our tests, the formation energies of CoSb, Co₂P, Zr₂Co, HfCo₂, FeGe, FeSi and Cr₃Si lay about 0.1 to 0.2 eV per atom above measured ones, but those of Pt's alloys with Cr or Fe (CrPt₃, FePt, FePt₃ and Fe₃Pt) lay about as far below.", "r²SCAN can give a metal moments that are too large, or that the real one lacks, and can choose the wrong order.", "r²SCAN's large moments on V made several metals' volumes over 5% too large in our tests."], "values": {"formation_energy_eV_per_atom": -0.041, "energy_above_hull_meV_per_atom": 68, "cohesive_energy_eV_per_atom": 4.39, "band_gap_eV": 0.0, "states_at_fermi_level_per_eV_per_atom": 0.46, "unenhanced_sommerfeld_coefficient_mJ_per_K2_per_mol_of_atoms": 1.08, "density_g_per_cm3": 6.85, "volume_Å3_per_atom": 13.17, "magnetic_order": "antiferromagnetic", "kind_of_order_is_decided_in_this_method": true, "net_moment_μB_per_formula_unit": 0.0, "dimensions_of_bonding": 3, "is_polar": false, "nearest_neighbours_Å": {"V–Fe": 2.49, "V–Zn": 2.67}, "neighbours": {"V1": "8 Fe at 2.58 Å and 6 V (2 at 2.93 and 4 at 2.98 Å)", "V2": "8 Fe (4 at 2.55 and 4 at 2.61 Å) and 6 V (1 at 2.87, 1 at 2.93 and 4 at 2.98 Å)", "V3": "4 Fe at 2.49 Å, 4 Zn at 2.67 Å and 6 V (1 at 2.87, 4 at 2.98 and 1 at 3.28 Å)", "Fe1": "8 V (4 at 2.55 and 4 at 2.58 Å) and 6 Fe at 2.98 Å", "Fe2": "8 V (4 at 2.49 and 4 at 2.61 Å), 1 Zn at 2.97 Å and 5 Fe at 2.98 Å", "Zn": "8 V at 2.67 Å, 2 Fe at 2.97 Å and 4 Zn at 2.98 Å"}, "lowest_mixture_of_other_formulas": [{"formula": "VFe2", "space_group": "I4/mmm", "share_of_atoms": 0.45, "formation_energy_eV_per_atom": -0.127, "structure_is_by_analogy": true}, {"formula": "V3Fe", "space_group": "P4/mmm", "share_of_atoms": 0.4, "formation_energy_eV_per_atom": -0.085, "structure_is_by_analogy": true}, {"formula": "VZn2", "space_group": "I4/mmm", "share_of_atoms": 0.15, "formation_energy_eV_per_atom": -0.12, "structure_is_from": "Alexandria"}], "energy_above_that_mixture_meV_per_atom": 68}, "structure": {"cell": {"a": 2.975, "c": 14.88}, "sites": [["V", "1a", 0, 0, 0], ["V", "2g", 0, 0, 0.1968], ["V", "2g", 0, 0, 0.3898], ["Fe", "2h", 0.5, 0.5, 0.1003], ["Fe", "2h", 0.5, 0.5, 0.3004], ["Zn", "1d", 0.5, 0.5, 0.5]], "relaxed_in": "r²SCAN", "before_relaxation": {"source": "a calculated one from the Alexandria database", "space_group": "P4/mmm", "cell": {"a": 2.825, "c": 15.414}, "sites": [["V", "1a", 0, 0, 0], ["V", "2g", 0, 0, 0.1918], ["V", "2g", 0, 0, 0.3832], ["Fe", "2h", 0.5, 0.5, 0.0979], ["Fe", "2h", 0.5, 0.5, 0.2834], ["Zn", "1d", 0.5, 0.5, 0.5]]}}, "run_times": {"relaxation_and_ground_state": ["The learned potential PET-OMat, first guess at the structure, which DFT may not use (10 atoms): 12 s on 4 vCPUs (Intel Xeon).", "r²SCAN single point (10 atoms, 64 k-points, spin-polarised): 26 s on 4 vCPUs (Intel Xeon).", "r²SCAN relaxation, 4 runs (spin-polarised): from 24 s (10 atoms, 676 k-points, 4 steps) to 43 s (20 atoms, 243 k-points, 8 steps) on 16 vCPUs (Intel Xeon), summing to 2.1 min.", "r²SCAN single point, 67 runs (10 atoms): from 11 s (507 k-points, light settings) to 66 s (507 k-points, spin-polarised, light settings) on 4 vCPUs (Intel Xeon), summing to 44 min.", "r²SCAN single point, 11 runs (20 atoms, spin-polarised): from 9 s (196 k-points, light settings) to 31 s (338 k-points) on 16 vCPUs (Intel Xeon), summing to 2.7 min.", "r²SCAN single point with band energies (20 atoms, 338 k-points, bands at 126 k-points, spin-polarised): 53 s on 16 vCPUs (Intel Xeon).", "Together these used 4.5 vCPU-hours."]}}